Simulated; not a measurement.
{"formula": "NbPd5As", "space_group": "P4/mmm", "property": "electric field gradients and quadrupole couplings", "method": {"name": "r²SCAN", "program": "dft", "known_error": "In our tests on 74 crystals, none a known magnet or with a U, 83 quadrupole couplings lay typically 10% from the measured ones, but small ones can be far off, and in four salts with nearly degenerate d orbitals Fe's Mössbauer splittings were mostly 1.6 to 3 times too large."}, "notes": ["The gradients are for atoms at rest. Vzz is the tensor's principal value of largest size. A coupling is the size of eQVzz/h, for the isotope's tabulated quadrupole moment Q (Stone, IAEA, INDC(NDS)-0833, 2021). A site's number counts its element's sites in the structure's order.", "The gradients are those of the magnetic state, whose order, uneven filling of the orbitals or slight distortion can give a site a gradient or an asymmetry that the structure's symmetry forbids. Where it makes a site's atoms differ, the largest is given. An NQR line leaves out the hyperfine field of that order, which would split it."], "caution": "Some of these results are doubtful; see the notes after them.", "structure": {"cell": {"a": 3.973, "c": 7.091}, "sites": [["Nb", "1a", 0, 0, 0], ["Pd", "1c", 0.5, 0.5, 0], ["Pd", "4i", 0, 0.5, 0.2761], ["As", "1d", 0.5, 0.5, 0.5]], "relaxed_in": "r²SCAN", "starting_structure": "a calculated one from the Alexandria database"}, "values": {"sites": {"Nb": {"Vzz_1e21_V_per_m2": 3.34, "asymmetry": 0.0, "isotope": "93Nb", "quadrupole_coupling_size_MHz": 25.8, "highest_NQR_line_MHz": 4.3}, "Pd1": {"Vzz_1e21_V_per_m2": null}, "Pd2": {"Vzz_1e21_V_per_m2": null}, "As": {"Vzz_1e21_V_per_m2": 6.45, "asymmetry": 0.0, "Vzz_axis": "along c", "isotope": "75As", "quadrupole_coupling_size_MHz": 48.5, "highest_NQR_line_MHz": 24.2}}}, "ground_state": {"method": "r²SCAN", "program": "dft", "energy_above_hull_meV_per_atom": 55, "magnetic_order": "ferromagnetic", "kind_of_order_is_decided_in_this_method": false}, "notes_on_the_results": {"notes": ["In 10²¹ V/m², Vzz comes out as −2.58 (asymmetry 0.00) at Pd1 and −4.03 (asymmetry 0.36) at Pd2. That isn't given as a value, since it's what is left of large parts that cancel, on which our codes have disagreed.", "By Löwdin's projections, As's p orbital along the axis of Vzz holds 1.13 electrons, and the two across it 1.25 each on average. These counts move charge from anions to cations, so they compare only between sites with like neighbours, and to about 0.03 electron. In our tests an imbalance of under 0.2 electron followed the gradient poorly.", "At Nb, a coarser mesh of k-points may change the gradient by up to a quarter, or by 0.04 × 10²¹ V/m² where it is small.", "The remaining notes are on the crystal's structure and ground state.", "The magnetic order is undecided, since the lowest states are too close to rank with confidence. DFT often gives a metal weak moments that the real one lacks, so this one's may not be real."]}, "run_times": {"this_property": ["r²SCAN single point with electric field gradients, 2 runs (7 atoms, spin-polarised): 32 s (1,690 k-points) and 49 s (3,584 k-points) on 16 vCPUs (AMD EPYC).", "r²SCAN single point (7 atoms, 784 k-points, spin-polarised): 92 s on 4 vCPUs (AMD EPYC).", "Together these used 28 vCPU-minutes."]}}